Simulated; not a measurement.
{"film": "amorphous In–Zn oxide (In:Zn = 1:2)", "defect": "one F in place of an O", "series": "F atoms in place of O in amorphous In–Zn oxide (In:Zn = 1:2), from site to site", "method": "Plane-wave PAW DFT in our DFT code, at the one k-point (¼, ¼, ¼) and at the film's own fixed lattice. r²SCAN found the structures, with the middle of a smooth cutoff at 330 eV in the searches and then at 540 eV. HSE06, DD-PBE0 and HISS are single points at those structures, at 510 eV. DD-PBE0 has 1/ε∞ = 0.249 of exact exchange, by the film's calculated ε∞, and HISS is a double range-separated hybrid. An even number of electrons was relaxed without spin, and then tested for a lower magnetic state in r²SCAN, but not in the hybrids. \"HSE06, relaxed\" is no single point, but has each structure converged again in HSE06. At each charge DFT relaxed starting structures about the site. Where a first round of those gave a form of the wanted sort, with an even number of electrons, a learned potential proposed more. The lowest form of that sort was taken, which needn't be the lowest in the cell. Where hops were searched, it then settled, step by step, into any lower minimum that it reaches with its charge kept, either over less than 0.2 eV or, if that minimum is no hop away, by a way no higher than its lowest hop. The film wasn't annealed about it. At +1 it's the ion F⁻ at the chosen O's site, or within 2.5 Å of it. At −1, r²SCAN searched for a form that traps two further electrons on metals, of which one lies within 4.2 Å of that site or of the ion. Where there is none, or the level (+1/−1) lies over the conduction edge, it's a shallow donor as far as this search shows, and any such trap is at most metastable. Its starts had the ion at or beside its site, so that form and level are for an ion that has had no time to diffuse away. Parting into a neutral vacancy and a distant ion is often lower, and is estimated apart, where both were calculated. That adds the vacancy's formation energy to that of the added ion that is its cell's lowest in r²SCAN, with no interaction or barrier. Charge 0 wasn't searched, since all three traps of one electron that we tested gave it to the band in a larger cell. A formation energy has the Fermi level at the same method's conduction edge, counts F from ½F₂ and O from ½O₂ at rest, and has Kumagai and Oba's correction for a charge's images. A level (q/q′) is the Fermi level at which those charges' lowest forms tie. Unless they say otherwise, levels are counted from the same method's conduction edge in the perfect cell, with its atoms at rest, so a positive one is in the band. The valence edge is that cell's highest filled level, and a level under it means that the holes would rather be in the band. Two charges' forms may lie at different places, and what is calculated from both then includes the energy of that move. The edges are from a 2×2×2 mesh through Γ. Electrons that spread over more than a quarter of the atoms are the band's, and give no value. Atoms' charges and spins, lengths and harmonic wavenumbers are r²SCAN's, the last with all but the defect's own atoms held. A free energy adds the ideal gases, those atoms' modes and an O₂'s spin states, less the chosen O's three modes for each O of the film that those atoms include or replace, and no other change in the film's vibrations or edges. To see whether the glass itself had relaxed, each of r²SCAN's forms was undone and relaxed, which can miss a gain. A form one hop away wasn't, and may include one. It's the end of a hop that was recorded, and others may end lower. In, Ga and Zn count as bonded to O, F or N within 2.65, 2.35 and 2.5 Å, and to Cl within 0.35 more. Two anions are bonded within 2.1 Å, or 2.3 with Cl. A metal's count of O leaves out an added O₂. Its bond to O is broken or made if it passes that length by 0.15 Å on both sides. Coordinates are in Å from the middle of the defect's anions, or from the O that has most of a lone hole, as are a form's distances to the chosen site and to other forms. The film's change leaves out any atom that is added or taken out, with its bonds.", "film's_making": "The film is modelled by 7 cubic, periodic and stoichiometric cells of 156 atoms, with no surface and no hydrogen of their own. A learned potential cooled each from a melt, at 10 K/ps from 1,900 to 700 K, at no pressure. 1 more of this film's cells was dropped for beginning to crystallise. r²SCAN relaxed the cells to zero pressure, though a cube keeps a shear stress of about 1 GPa, and aged them: it put a vacancy (neutral, and +2) or a proton at each O, or a hydride beside each metal atom, relaxed, undid that and relaxed again, and kept any form that was over 0.04 eV lower with no O–O or metal–metal bond. A wider search can still find lower ones. A sputtered or ALD film isn't made so, and its structure may differ.", "known_errors": "At 30 sites of ten such defects in three compositions, r²SCAN's search was repeated with up to twice the starts and other random shakes. Of their 55 forms, 51 kept their energy within 0.05 eV. The other four differed by 0.3 to 0.5 eV (20 to 35% of r²SCAN's mean gap), two each way, so a search can miss a lower form. The two that fell were among the five traps beside F or Cl, so the level (+1/−1) may well be too high, there by 0.15 eV. In cells four times as large, relaxed again in r²SCAN at the lower cutoff and with no new search, 55 formation energies moved by 0.13 eV, and 39 levels by 0.12 (root mean squares; both about 9% of that gap). Those of charged added O, of two holes and of two trapped electrons moved by up to 0.5. At the same structures, 16 r²SCAN levels differed in VASP by 0.04 eV, and 47 formation energies by 0.08 (root mean squares; 3 and 6% of that gap). From each method's conduction edge, 27 two-electron levels of added O, and of N, F or Cl in an O's place, lay on average 0.60 eV higher in r²SCAN than in the RPA with G₀W₀'s edge, and 0.42 higher in HSE06 (20 and 14% of G₀W₀'s gap). DD-PBE0's and HISS's differed from the RPA's by 2 and 4% of it (root mean squares).", "lab_check": "No energy or level of this defect in an amorphous film was compared with a measurement, so those and their trends with composition are unchecked. In crystals, the enthalpies of making ZnF₂ and GaF₃ from their metals' oxides and F₂, with O₂ given off, were compared with measured ones, at 298 K and with r²SCAN's harmonic modes. HSE06's were 2.5% off (0.05 eV for each F; a root mean square), within our bar of 0.2 eV, r²SCAN's and DD-PBE0's 3%, and HISS's 6%. In crystalline In₂O₃ and ZnO, r²SCAN's search found no form that traps further electrons. That agrees with measured films of In₂O₃ and (Mg,Zn)O, in which F is a shallow donor, though most of their F gives no carrier. HSE06's gap of amorphous InGaZnO₄ is 21% under measured ones, and DD-PBE0's and HISS's are 8 to 9% over.", "cell": {"atoms": "In24 Zn48 O84", "side_Å": 12.53, "film's_density_g/cm³": 6.17}, "site": "cell 2, site 115 (In3Zn), an O that was chosen at random, apart from its cell's others", "that_O_in_the_perfect_film": {"its_metals_(and_how_many_O_each_has)": "Zn at 1.99 Å (4 O), In at 2.17 Å (6 O), In at 2.19 Å (6 O), In at 2.35 Å (5 O)", "Bader_charge_e": -1.31, "electron's_potential_energy_over_the_mean_at_O_eV": 0.08, "atoms_within_3.5_Å_of_it_xyz": "O 0.00 0.00 0.00; Zn 0.57 -0.18 -1.90; In 0.97 -1.15 1.56; In -0.79 2.01 0.37; In -2.00 -1.14 0.47; O -0.72 -2.36 1.47; O -0.61 2.24 -1.71; O -2.68 0.72 1.09; O -2.20 -1.41 -1.54; O 1.36 2.63 0.75; In 2.82 1.25 -0.21; O 2.75 -0.06 1.42; O 0.37 0.51 3.14; O 2.07 1.17 -2.17; O 1.12 -2.09 -2.29; O -0.61 -0.12 -3.44"}, "cell's_gap_eV": {"r²SCAN": 0.82, "HSE06": 1.93, "DD-PBE0": 2.61, "HISS": 2.83, "HSE06, relaxed": 2.02}, "calculated_static_permittivity_in_the_correction": 14.1, "charges": [{"charge": "+1", "starting_structures": "26", "it_is": "a fluoride ion", "its_anions": [{"atom": "F", "its_metals_(and_how_many_O_each_has)": "Zn at 2.02 Å (3 O), In at 2.20 Å (5 O)", "Bader_charge_e": -0.81}], "from_the_chosen_site_Å": 0.45, "film's_change": {"furthest_move": "In by 1.06 Å", "move_over_0.5_Å": "1 In", "bonds_broken": "1 In–O", "bonds_made": "1 In–O"}, "atoms_within_3.5_Å_xyz": "F 0.00 0.00 0.00; Zn 0.31 -0.28 -1.97; In 0.58 -1.20 1.75; In 2.37 1.20 -0.08; O 2.31 -0.07 1.58; O 1.68 1.14 -2.06; O -1.14 -2.27 1.39; In -2.63 -1.12 0.67; O -1.00 2.34 -1.57; O 1.05 2.70 0.92; O 0.70 -2.20 -2.14; In -1.02 3.01 0.38; O -2.54 -1.42 -1.34; O -0.11 0.44 3.25; O -1.03 -0.07 -3.31", "its_own_atoms'_wavenumbers_cm⁻¹": [373, 218, 164], "formation_energy_eV": {"r²SCAN": -1.63, "HSE06": -1.46, "DD-PBE0": -1.16, "HISS": -1.17, "HSE06, relaxed": -1.43}, "of_which_the_images'_correction_in_r²SCAN_eV": 0.1, "to_add_for_a_free_energy_eV": {"against": "1 bar of F₂ and 0.2 bar of O₂"}}, {"charge": "−1", "starting_structures": "50, of which 40 shared their charge with a band, or had no bond to hold it", "it_is": "a fluoride ion, with two electrons trapped near it", "its_anions": [{"atom": "F", "its_metals_(and_how_many_O_each_has)": "Zn at 2.03 Å (3 O), In at 2.24 Å (5 O), In at 2.40 Å (4 O)", "Bader_charge_e": -0.81}], "trapped_electrons": {"of_the_highest_filled_level": "In with 4 O has 15% (and gains 0.67 e), In with 4 O has 9% (and gains 0.38 e), Zn with 4 O has 6% (and gains 0.14 e)", "closest_of_those_metals": "In–In at 2.86 Å, against 3.11 in the perfect film"}, "from_the_chosen_site_Å": 0.7, "film's_change": {"furthest_move": "O by 2.76 Å", "move_over_0.5_Å": "4 O, 2 In and 1 Zn", "bonds_broken": "5 In–O and 2 Zn–O", "bonds_made": "4 In–O and 3 Zn–O"}, "atoms_within_3.5_Å_xyz": "F 0.00 0.00 0.00; Zn 0.03 -0.32 -2.01; In 0.35 -1.17 1.88; In 2.18 0.99 -0.16; O 2.12 -0.04 1.65; O 1.43 1.10 -2.09; O -1.38 -2.18 1.40; O -1.21 2.38 -1.35; O 0.42 -2.20 -2.22; In -2.95 -1.11 0.69; In -1.18 3.08 0.59; O -2.74 -1.41 -1.31; O 1.65 -2.80 0.98; O -0.25 0.33 3.44; O -1.30 0.26 -3.23", "its_own_atoms'_wavenumbers_cm⁻¹": [367, 214, 187], "trapped_electrons'_Kohn–Sham_level_from_the_conduction_edge_eV": {"r²SCAN": -0.27, "HSE06": -0.89, "DD-PBE0": -1.54, "HISS": -1.42, "HSE06, relaxed": -1.0}, "formation_energy_eV": {"r²SCAN": 1.48, "HSE06": 1.33, "DD-PBE0": 1.03, "HISS": 1.29, "HSE06, relaxed": 1.3}, "of_which_the_images'_correction_in_r²SCAN_eV": 0.02, "to_add_for_a_free_energy_eV": {"against": "1 bar of F₂ and 0.2 bar of O₂"}}], "between_the_charges'_forms_in_r²SCAN_Å": {"+1 and −1": 0.3}, "levels_from_the_conduction_edge_eV": {"(+1/−1)": {"r²SCAN": 1.56, "HSE06": 1.39, "DD-PBE0": 1.1, "HISS": 1.23, "HSE06, relaxed": 1.36}}, "stablest_of_these_charges_at_the_conduction_edge,_before_any_hop": {"r²SCAN": "+1", "HSE06": "+1", "DD-PBE0": "+1", "HISS": "+1", "HSE06, relaxed": "+1"}, "those_methods_agree_on_it": true, "formation_energy_of_this_site's_bare_vacancy,_before_any_settling_elsewhere,_by_charge_eV": {"+2": {"r²SCAN": 2.77, "HSE06": 2.88, "DD-PBE0": 3.5, "HISS": 3.84, "HSE06, relaxed": 2.93}, "0": {"r²SCAN": 4.17, "HSE06": 3.89, "DD-PBE0": 3.91, "HISS": 4.31}}, "energy_of_filling_it_from_½F₂,_with_electrons_at_the_conduction_edge_eV": {"from charge 0 to +1": {"r²SCAN": -5.8, "HSE06": -5.36, "DD-PBE0": -5.08, "HISS": -5.48}, "from charge +2 to +1": {"r²SCAN": -4.39, "HSE06": -4.34, "DD-PBE0": -4.66, "HISS": -5.01, "HSE06, relaxed": -4.36}}, "if_it_parts_into_that_vacancy_and_a_distant_ion": {"added_ions_compared_in_this_cell": 2, "formation_energy_of_the_lowest_at_−1_eV": {"r²SCAN": -2.97, "HSE06": -2.86, "DD-PBE0": -3.18, "HISS": -3.39, "HSE06, relaxed": -2.89}, "its_sum_with_the_neutral_vacancy's_eV": {"r²SCAN": 1.2, "HSE06": 1.04, "DD-PBE0": 0.74, "HISS": 0.92}, "that_sum_over_the_searched_form_at_−1_eV": {"r²SCAN": -0.29, "HSE06": -0.29, "DD-PBE0": -0.29, "HISS": -0.37}, "level_(+1/−1)_with_that_sum,_from_the_conduction_edge_eV": {"r²SCAN": 1.41, "HSE06": 1.25, "DD-PBE0": 0.95, "HISS": 1.04}}, "notes": ["At charge −1, in r²SCAN, the highest filled level lies over the conduction edge or within 0.3 eV of it, so in a larger cell the band may take its electrons.", "In r²SCAN, HSE06, DD-PBE0, HISS and relaxed HSE06 it's a shallow donor here, unless the ion can leave its site behind, and this form at −1 is at most metastable."], "note_on_the_runs": "A run of rough relaxations has up to four, with the time of all and the steps of the longest.", "run_times": ["rough r²SCAN relaxations of a search, in our DFT code, 31 runs (156 atoms): 110 to 1,443 s each on 4 vCPUs (AMD EPYC, Intel Xeon).", "relaxations with a learned potential, and not DFT (156 atoms): 7 s on one shared H100.", "r²SCAN relaxation and single point, in our DFT code, 3 runs (156 atoms): 129 to 567 s each on 8 vCPUs (AMD EPYC, Intel Xeon).", "single points in HSE06, DD-PBE0, HISS, with the search for lower states, in our DFT code, 3 runs (156 atoms): 39 to 62 s each on one H100.", "HSE06 relaxation and single point, in our DFT code, 3 runs (156 atoms): 25 to 29 s each on one H100.", "r²SCAN force constants by finite differences, in our DFT code, 3 runs (156 atoms): 240 to 565 s each on 8 vCPUs (Intel Xeon).", "the molecule F₂ in each method, with its modes, in our DFT code (2 atoms): 186 s on 8 vCPUs (AMD EPYC).", "the molecule O₂ in each method, in our DFT code (2 atoms): 65 s on one H200.", "rough r²SCAN relaxations of a search, in our DFT code (156 atoms): 37 s on 8 vCPUs (AMD EPYC).", "single points in r²SCAN, HSE06, DD-PBE0, HISS, with the search for lower states, in our DFT code (156 atoms): 104 s on one H100.", "single points in HSE06, with the search for lower states, in our DFT code (156 atoms): 34 s on one H100."]}